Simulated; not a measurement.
{"defect": "interstitial H", "place": "5.0 Å into the Al₀.₂₅Ga₀.₇₅N from interface 2, the N face, (000-1), of Al₀.₂₅Ga₀.₇₅N under Al₂O₃", "stack": "Al₂O₃ on Al₀.₂₅Ga₀.₇₅N(0001)", "series": ["interstitial H in a stack of Al₂O₃ on Al₀.₂₅Ga₀.₇₅N(0001), by its depth at interface 2, the N face, (000-1), of Al₀.₂₅Ga₀.₇₅N under Al₂O₃"], "model": "The clean cell has 285 atoms and is 11.5 × 11.5 Å in the plane. It repeats 13 Å of Al₀.₂₅Ga₀.₇₅N and 11 Å of amorphous Al₂O₃, with no vacuum. The cell is a periodic stack of 13 Å of Al₀.₂₅Ga₀.₇₅N(0001), at GaN's r²SCAN lattice in the plane, and 11 Å of amorphous Al₂O₃, of about 3.2 g/cm³. The alloy's Al atoms lie at random, while its band edges are those of an ordered crystal. The channel's two faces have 12 N–Al, 10 Ga–O, 4 Al–O, 3 N–H and 1 Ga–H bonds. The film has just enough oxygen to close every shell. The learned potentials NEP89 and PET-MAD melted the film and cooled it over about 110 ps, with restraints that kept the faces' chosen bonds, the layers and a small dipole, and hindered its crystallising. It was chosen from several such quenches for a clean gap and a weak field in the channel, in r²SCAN, as Al₂O₃ on GaN(0001), whose elements were then changed. r²SCAN made and undid 24 defects in it, to let it settle, and relaxed its atoms and its period. A real interface has many local structures, and this is only one model. The disorder of so small a cell leaves a built-in field of about 0.6 V/nm in the film, in HSE06, which shifts its levels with depth. The Al₂O₃ has partly ordered, following the crystal, with its O in five planes, so it is no true glass, though its band edges are taken as the glass's.", "method": "Plane-wave PAW DFT in our DFT code, with waves that fade out about a cutoff of 510 eV and end at 561, the one k-point (¼, ¼, ¼) and 0.01 eV of Gaussian smearing. The meta-GGA r²SCAN and the screened hybrid HSE06 each relaxed all the atoms, at a fixed lattice. The learned potential PET-MAD, which knows no charge, relaxed 70 starts near this site and proposed 32 forms. Rough neutral single points, and then the relaxed states' orbitals, suggested which charges could be stable with the Fermi level between about -0.2 and 4.0 eV on HSE06's scale below. No charge past ±4 was tried, nor past ±2 in a cell that differs from the clean one only by an O atom or an added H. r²SCAN relaxed the likeliest forms, and some that were built by rule, with the charge +1, 0 or −1. In each charge that it held, it also relaxed any new form among the lowest two that another learned potential found from those forms and 32 or more distortions. That search had two rounds, whose starts and forms are counted together, repeats included. The second had more and other distortions, and handed up to twice as many forms to r²SCAN. HSE06 relaxed the lowest of them and further starts, with the charge +1, 0 or −1. Each charge's lowest state was then solved again, in every functional, with a free spin and a search for lower electronic states. A charge counts only if it stays at the defect. Its periodic images are removed by this study's own solution of Komsa and Pasquarello's model, with a Gaussian charge and a fitted dipole between layers of calculated permittivity, lined up at the far atoms. As a check, HSE06 relaxed each state again in a cell of twice the area, without that search. A layer's band edges are calculated apart, in the same functional on a k-mesh, and lined up by the potential at its inner atoms. They are the bulk material's, and lack a thin layer's confinement, though a monolayer's are those of the lone sheet. A crystal's have r²SCAN's shift from spin–orbit coupling, which nothing else has, and a glass's lie in the tails of its bands. No energy has vibrations or temperature.", "known_errors": "Against 10 measured levels of dangling bonds at Si and SiC under SiO₂, HSE06 was 0.58 eV off on average (28% of the gap). That failed our check, as it did no better between like cases than predicting no change. On Si its +1/0 levels were on average 0.31 eV too low (28%), and its 0/−1 levels 0.13 eV too high (12%). On SiC those of a C adatom over a second-layer C, which may not be the measured centre, were 2.01 eV too high (62%). On the hollow site, which was tried afterwards, its +1/0 level was 0.43 eV too low (13%), and its 0/−1 level 0.92 eV too high (28%). Against 46 measured levels of main-group defects in bulk crystals, placed in the middle of such stacks' channels, HSE06 gave a value for 43, and was 0.13 eV off on average (7% of the gap). That missed our marks, but beat predicting no change between like cases. Against 24 measured levels of transition metals placed likewise, HSE06 was 0.18 eV off on average (13% of the gap). That passed our check. Against 9 measured levels in insulators, which are less surely assigned, HSE06 gave a value for 7, and was 0.54 eV off on average (8% of the insulator's calculated gap), mostly too low. That missed our marks, but beat predicting no change between like cases. Against 36 measured valence offsets at insulators, HSE06 was 0.73 eV off on average (36% of their size), mostly too low. That missed our marks, but beat predicting no change between like cases. HSE06's isotropic hyperfine couplings were a median of 22% from 9 measured ones. That missed our marks, but beat predicting no change between like cases. This stack's HSE06 barrier for holes from Al₀.₂₅Ga₀.₇₅N into amorphous Al₂O₃, at its (0001) face, is 0.77 eV (77%) under the median of 2 laboratories' measurements. This stack's HSE06 barrier for electrons from Al₀.₂₅Ga₀.₇₅N into amorphous Al₂O₃, at its (0001) face, is 0.64 eV (30%) under one laboratory's measurement. A 4×4 k-mesh moved r²SCAN's formation energies of seven defects by up to 0.03 eV (about 1%) in a stack on Si that is 12 Å wide, and a Si vacancy's by 0.18 eV (about 5%) in one of 11 Å. The search for forms had one round unless the method says two, and it can miss a lower one, above all in a glass. After one round, a harder search put some charge over 0.1 eV lower in r²SCAN in 18 of 70 random defects, by 0.55 eV on average (19% of those formation energies) and up to 1.3. After two, a third round did so in 8 of 50 others, by 0.47 eV on average (23% of those formation energies) and up to 1.0. A state with fewer than two unpaired electrons had our DFT code's light search for lower electronic states, and its standard one lowered none of 180 such states. In 139 defects, VASP's r²SCAN levels on the same structures differed by 0.02 eV on average (0.8% of the first layer's HSE06 gap).", "notes": ["At a level outside the gap of Al₀.₂₅Ga₀.₇₅N, one of the two charges would in time give its carrier to those bands. It stays at the defect here, since this thin cell's gap is wider or its own atoms hold it."], "conventions": "Edges, levels and orbitals count from each functional's own valence edge of Al₀.₂₅Ga₀.₇₅N, where that layer comes nearest to the defect. A formation energy has the Fermi level there, and exchanges atoms with H₂ molecules. Atoms keep their numbers in the clean stack. The near atoms' places count from the defect's centre, with z across the layers. Each is at its periodic image nearest that, so a bond may cross the cell's edge. An IAO charge is an atom's charge in our DFT code's intrinsic atomic orbitals. A distortion includes any shift of whole layers against each other, which so small a cell can exaggerate.", "band_edges_eV": {"HSE06": {"Al₀.₂₅Ga₀.₇₅N": {"valence": 0.0, "conduction": 3.71}, "amorphous Al₂O₃": {"valence": -1.05, "conduction": 4.39}}, "HISS": {"Al₀.₂₅Ga₀.₇₅N": {"valence": 0.0, "conduction": 4.6}, "amorphous Al₂O₃": {"valence": -1.27, "conduction": 5.24}}, "TASK": {"Al₀.₂₅Ga₀.₇₅N": {"valence": 0.0, "conduction": 3.67}, "amorphous Al₂O₃": {"valence": -0.87, "conduction": 5.25}}, "r²SCAN": {"Al₀.₂₅Ga₀.₇₅N": {"valence": 0.0, "conduction": 2.89}, "amorphous Al₂O₃": {"valence": -0.77, "conduction": 3.6}}, "G₀W₀ from HSE06, in the bulk crystal, on HSE06's scale, with no like correction to the defect's levels": {"known_error": "G₀W₀'s edges aren't shown to be better than the hybrids'. It has no vertex terms or vibrations, its gap of Si is 1.41 eV, or 26% over the 1.12 measured at room temperature, and a start from r²SCAN made seven crystals' gaps 6 to 15% narrower.", "Al₀.₂₅Ga₀.₇₅N": {"valence": -0.83, "conduction": 3.65}}}, "lowest held charges as the Fermi level rises through the gap of Al₀.₂₅Ga₀.₇₅N": {"HSE06": ["+1", "−1"], "HISS": ["+1", "−1"], "TASK": ["+1", "−1"], "r²SCAN": ["+1", "−1"]}, "charge_transition_levels": [{"charges": "+1/0", "eV": {"HSE06": 4.43, "HISS": 5.13, "TASK": 4.0, "r²SCAN": 3.7}, "against Al₀.₂₅Ga₀.₇₅N": {"over the conduction edge": ["HSE06", "HISS", "TASK", "r²SCAN"]}, "in_HSE06": {"both_charges_can_be_the_lowest": false, "mass_weighted_distortion_angstrom_root_u": 8.5, "note": "The two charges differ in their bonds, so the distortion and any relaxation energy include that rebonding, which may have a barrier.", "from the edges of Al₀.₂₅Ga₀.₇₅N, eV": {"over_valence": 4.43, "under_conduction": -0.71}, "from the edges of amorphous Al₂O₃, eV": {"over_valence": 5.47, "under_conduction": -0.04}, "at the fixed atoms of charge 0": {"vertical_level_eV": 0.09, "relaxation_energy_eV": 4.34}, "eV in a cell of twice the area": 4.35}}, {"charges": "+1/−1", "eV": {"HSE06": 3.17, "HISS": 3.71, "TASK": 2.69, "r²SCAN": 2.55}, "against Al₀.₂₅Ga₀.₇₅N": {"in the gap": ["HSE06", "HISS", "TASK", "r²SCAN"]}, "in_HSE06": {"both_charges_can_be_the_lowest": true, "mass_weighted_distortion_angstrom_root_u": 8.7, "note": "The two charges differ in their bonds, so the distortion and any relaxation energy include that rebonding, which may have a barrier.", "from the edges of Al₀.₂₅Ga₀.₇₅N, eV": {"over_valence": 3.17, "under_conduction": 0.55}, "from the edges of amorphous Al₂O₃, eV": {"over_valence": 4.21, "under_conduction": 1.22}, "eV in a cell of twice the area": 3.13}}, {"charges": "0/−1", "eV": {"HSE06": 1.91, "HISS": 2.28, "TASK": 1.37, "r²SCAN": 1.4}, "against Al₀.₂₅Ga₀.₇₅N": {"in the gap": ["HSE06", "HISS", "TASK", "r²SCAN"]}, "in_HSE06": {"both_charges_can_be_the_lowest": false, "mass_weighted_distortion_angstrom_root_u": 1.9, "from the edges of Al₀.₂₅Ga₀.₇₅N, eV": {"over_valence": 1.91, "under_conduction": 1.8}, "from the edges of amorphous Al₂O₃, eV": {"over_valence": 2.95, "under_conduction": 2.48}, "at the fixed atoms of charge 0": {"vertical_level_eV": 3.17, "relaxation_energy_eV": 1.26}, "at the fixed atoms of charge −1": {"vertical_level_eV": 0.86, "relaxation_energy_eV": 1.05}, "eV in a cell of twice the area": 1.91}}], "U = E(q+1) + E(q−1) − 2E(q), in eV, by q": {"0": {"HSE06": -2.52, "HISS": -2.85, "TASK": -2.63, "r²SCAN": -2.3}}, "charge_states": [{"charge": "+1", "formation_energy_eV": {"HSE06": -1.5, "HISS": -2.07, "r²SCAN": -0.85}, "in_HSE06": {"net_spin_moment_mu_B": 0, "atoms": [{"atom": "H286", "bonds_angstrom": {"N67": 1.006}, "iao_charge": 0.25}, {"atom": "N7", "bonds_angstrom": {"Al20": 1.874, "Ga21": 1.941, "Ga25": 1.948, "Ga52": 2.022}, "bond_angles_degrees": [84.3, 84.9, 85.1, 116.2, 120.4, 120.8], "iao_charge": -0.94, "iao_charge_in_the_clean_stack": -0.92}, {"atom": "Al202", "bonds_angstrom": {"O219": 1.709, "O265": 1.783, "O243": 1.85, "O198": 1.867}, "bond_angles_degrees": [94.3, 94.4, 101.2, 115.8, 123.6, 123.8], "iao_charge": 1.32, "iao_charge_in_the_clean_stack": 1.25}, {"atom": "Ga52", "bonds_angstrom": {"N40": 1.92, "N36": 1.925, "N35": 1.931, "N7": 2.022}, "bond_angles_degrees": [93.2, 94.9, 95.5, 116.9, 120.3, 121.0], "iao_charge": 0.82, "iao_charge_in_the_clean_stack": 0.84}, {"atom": "N67", "bonds_angstrom": {"H286": 1.006, "Ga81": 1.956, "Ga80": 1.958, "Ga85": 1.96}, "bond_angles_degrees": [98.9, 103.2, 106.9, 114.4, 115.1, 115.8], "iao_charge": -0.8, "iao_charge_in_the_clean_stack": -0.85}], "new_bonds_angstrom": {"N7–Ga52": 2.02, "N67–H286": 1.01}, "broken_bonds_angstrom": {"N7–Al202": 3.01, "Ga52–N67": 2.97}, "largest_move_of_a_host_atom_angstrom": {"within 5 Å": 0.76, "beyond": 0.38}, "included_correction_for_periodic_images_eV": 0.04, "near_atoms_angstrom": {"Al47": [-1.32, 1.18, -0.86], "Al51": [1.75, 0.42, -0.85], "N62": [-1.35, 1.16, 1.05], "Ga54": [-0.45, -1.84, -0.87], "N66": [1.77, 0.44, 1.04], "N69": [-0.47, -1.82, 1.08], "N35": [0.4, 1.56, -1.54], "N38": [-1.77, -0.54, -1.5], "N42": [1.35, -1.33, -1.46], "Ga80": [0.42, 1.64, 1.73], "Al83": [-1.76, -0.58, 1.72], "Ga87": [1.32, -1.35, 1.71], "H286": [0.98, 3.55, 0.31], "Ga50": [-3.51, -1.1, -0.82], "Ga57": [2.64, -2.64, -0.8], "N67": [0.91, 3.49, 1.31], "Al20": [0.4, 1.61, -3.5], "Ga52": [0.87, 3.43, -1.66], "N36": [-0.48, 4.79, -1.48], "N40": [2.7, 4.0, -1.5], "N7": [0.84, 3.42, -3.68], "Ga81": [-0.47, 4.81, 1.74], "Ga85": [2.73, 4.02, 1.78], "Ga21": [-0.51, 4.8, -3.47], "Ga25": [2.7, 4.01, -3.54], "O243": [-0.91, 2.97, -6.28], "O219": [2.22, 2.73, -6.43], "Al202": [0.78, 3.61, -6.69], "O198": [1.34, 5.35, -6.3], "O265": [0.38, 3.97, -8.39]}}, "change of HSE06's formation energy in a cell of twice the area, eV": 0.08, "higher_forms_without_the_electronic_search": {"r²SCAN": [{"eV_higher": 0.51, "net_spin_moment_mu_B": 0, "new_bonds_angstrom": {"Ga55–H286": 1.95, "N70–H286": 1.01}, "broken_bonds_angstrom": {"Ga55–N70": 2.95}}, {"eV_higher": 0.7, "net_spin_moment_mu_B": 0, "new_bonds_angstrom": {"N40–H286": 1.03}}, {"eV_higher": 0.73, "net_spin_moment_mu_B": 0, "new_bonds_angstrom": {"N70–H286": 1.02, "Ga84–H286": 1.88}, "broken_bonds_angstrom": {"N70–Ga84": 2.64}}, {"eV_higher": 0.76, "net_spin_moment_mu_B": 0, "new_bonds_angstrom": {"N70–H286": 1.03}}, {"eV_higher": 0.82, "net_spin_moment_mu_B": 0, "new_bonds_angstrom": {"N70–H286": 1.01, "Ga85–H286": 1.85}, "broken_bonds_angstrom": {"N70–Ga85": 2.77}}]}}, {"charge": "0", "formation_energy_eV": {"HSE06": 2.93, "HISS": 3.06, "r²SCAN": 2.85}, "in_HSE06": {"net_spin_moment_mu_B": 1, "atoms": [{"atom": "H286", "bonds_angstrom": {}, "iao_charge": 0.04}], "largest_move_of_a_host_atom_angstrom": {"within 5 Å": 0.05, "beyond": 0.02}, "hirshfeld_spins": {"H286": 0.34, "N62": 0.07, "N66": 0.07, "N35": 0.06}, "hyperfine_couplings_MHz": [{"atom": "H286", "isotope": "H-1", "isotropic": 1156.3, "principal_values": [1153.7, 1157.3, 1158.1]}, {"atom": "N62", "isotope": "N-14", "isotropic": 17.6, "principal_values": [14.0, 14.0, 24.7]}, {"atom": "N66", "isotope": "N-14", "isotropic": 15.2, "principal_values": [11.8, 11.8, 22.1]}, {"atom": "Al47", "isotope": "Al-27", "isotropic": -20.0, "principal_values": [-21.8, -21.7, -16.5]}], "localised_orbitals": [{"eV": 0.33, "spin": "up", "filling": 1.0, "share_on_the_near_atoms": 0.75, "largest_shares": {"H286": 0.32, "N62": 0.08, "N66": 0.08, "N35": 0.07}}, {"eV": 2.91, "spin": "down", "filling": 0.0, "share_on_the_near_atoms": 0.81, "largest_shares": {"H286": 0.44}}], "included_correction_for_periodic_images_eV": 0.0, "near_atoms_angstrom": {"H286": [0.0, 0.0, 0.0], "Al47": [-1.3, 1.19, -0.89], "Al51": [1.72, 0.45, -0.88], "Ga54": [-0.45, -1.83, -0.88], "N62": [-1.37, 1.18, 1.05], "N66": [1.78, 0.45, 1.04], "N69": [-0.48, -1.83, 1.09], "N35": [0.42, 1.69, -1.58], "N38": [-1.79, -0.54, -1.52], "N42": [1.36, -1.33, -1.49], "Ga80": [0.42, 1.71, 1.69], "Al83": [-1.77, -0.57, 1.71], "Ga87": [1.32, -1.34, 1.7], "Ga52": [0.88, 3.47, -0.91], "N67": [0.89, 3.48, 1.06], "Ga50": [-3.52, -1.09, -0.83], "Ga57": [2.64, -2.63, -0.82]}}, "change of HSE06's formation energy in a cell of twice the area, eV": 0.0, "higher_forms_without_the_electronic_search": {"HSE06": [{"eV_higher": 0.08, "net_spin_moment_mu_B": 1, "new_bonds_angstrom": {"N70–H286": 1.06, "Ga84–H286": 1.79}, "broken_bonds_angstrom": {"N70–Ga84": 2.84}}], "r²SCAN": [{"eV_higher": 0.09, "net_spin_moment_mu_B": 1, "new_bonds_angstrom": {"N70–H286": 1.07, "Ga84–H286": 1.77}, "broken_bonds_angstrom": {"N70–Ga84": 2.84}}]}}, {"charge": "−1", "formation_energy_eV": {"HSE06": 4.84, "HISS": 5.34, "r²SCAN": 4.25}, "in_HSE06": {"net_spin_moment_mu_B": 0, "atoms": [{"atom": "H286", "bonds_angstrom": {"Al47": 1.747, "Al51": 1.751, "Ga54": 1.903}, "bond_angles_degrees": [107.3, 107.9, 110.4], "iao_charge": -0.29}], "new_bonds_angstrom": {"Al47–H286": 1.75, "Al51–H286": 1.75, "Ga54–H286": 1.9}, "largest_move_of_a_host_atom_angstrom": {"within 5 Å": 0.16, "beyond": 0.06}, "localised_orbitals": [{"eV": 1.26, "spin": "both", "filling": 1.0, "share_on_the_near_atoms": 0.8, "largest_shares": {"H286": 0.35, "N35": 0.1, "N38": 0.07, "N42": 0.06}}], "included_correction_for_periodic_images_eV": 0.11, "near_atoms_angstrom": {"H286": [0.01, 0.01, -0.22], "Al47": [-1.2, 1.11, -0.84], "Al51": [1.59, 0.43, -0.84], "Ga54": [-0.43, -1.73, -0.85], "N62": [-1.39, 1.2, 1.1], "N66": [1.81, 0.46, 1.08], "N69": [-0.48, -1.84, 1.12], "Ga80": [0.42, 1.69, 1.69], "N35": [0.43, 1.77, -1.65], "N38": [-1.84, -0.55, -1.56], "N42": [1.39, -1.36, -1.53], "Al83": [-1.76, -0.56, 1.71], "Ga87": [1.31, -1.32, 1.7], "Ga52": [0.89, 3.49, -0.92], "N67": [0.89, 3.48, 1.06], "Ga50": [-3.53, -1.09, -0.83], "Ga57": [2.64, -2.63, -0.82]}}, "change of HSE06's formation energy in a cell of twice the area, eV": 0.0, "higher_forms_without_the_electronic_search": {"HSE06": [{"eV_higher": 0.18, "net_spin_moment_mu_B": 0, "new_bonds_angstrom": {"Al47–H286": 1.73, "Ga48–H286": 1.88, "Ga52–H286": 1.84}}], "r²SCAN": [{"eV_higher": 0.16, "net_spin_moment_mu_B": 0, "new_bonds_angstrom": {"Al47–H286": 1.73, "Ga48–H286": 1.87, "Ga52–H286": 1.84}}, {"eV_higher": 0.34, "net_spin_moment_mu_B": 0, "new_bonds_angstrom": {"Ga46–H286": 1.85, "Ga55–H286": 1.85, "Ga60–H286": 1.76}}, {"eV_higher": 0.38, "net_spin_moment_mu_B": 0, "new_bonds_angstrom": {"Ga80–H286": 1.84, "Ga84–H286": 1.8, "Ga85–H286": 1.84}}, {"eV_higher": 0.41, "net_spin_moment_mu_B": 0, "new_bonds_angstrom": {"Al51–H286": 1.77, "Ga57–H286": 1.85, "Ga60–H286": 1.82}}, {"eV_higher": 0.49, "net_spin_moment_mu_B": 0, "new_bonds_angstrom": {"Ga52–H286": 1.85, "Ga53–H286": 1.83, "Ga56–H286": 1.8}}, {"eV_higher": 2.22, "net_spin_moment_mu_B": 0, "new_bonds_angstrom": {"N70–H286": 1.09, "Ga84–H286": 1.76}, "broken_bonds_angstrom": {"N70–Ga84": 2.85}}]}}], "agreement_of_the_functionals": {"formation_energies_of_one_sign": "3 of 3"}, "run_times": ["r²SCAN relaxation in our DFT code, 27 runs (285 to 286 atoms): 55 to 836 s each on 16 vCPUs (AMD EPYC, AMD EPYC 9755, Intel Xeon).", "search of the defect's forms with the learned potential PET-MAD, 2 runs (286 atoms): 559 to 609 s each on 16 vCPUs (AMD EPYC).", "r²SCAN single point with a search for lower states in our DFT code, 6 runs (285 to 286 atoms): 111 to 408 s each on 16 vCPUs (AMD EPYC, Intel Xeon).", "r²SCAN rough single points on the proposed forms in our DFT code, 5 runs (286 atoms): 109 to 351 s each on 16 vCPUs (AMD EPYC, Intel Xeon).", "relaxations with a learned potential, and not DFT, 6 runs (286 atoms): 7 to 23 s each on one shared H100.", "HSE06 relaxation in our DFT code (285 atoms): 322 s on 16 vCPUs (AMD EPYC).", "HSE06 single point with a search for lower states in our DFT code (285 atoms): 36 s on one H200.", "HSE06 relaxation in our DFT code, 8 runs (286 to 571 atoms): 14 to 61 s each on one H100.", "HSE06 single point with a search for lower states in our DFT code, 6 runs (286 atoms): 36 to 44 s each on one H100.", "HISS single point with a search for lower states in our DFT code, 3 runs (286 atoms): 49 to 54 s each on one H100.", "HISS single point with a search for lower states in our DFT code (285 atoms): 59 s on one H200.", "TASK single point with a search for lower states in our DFT code, 3 runs (286 atoms): 13 to 15 s each on one H100.", "TASK single point with a search for lower states in our DFT code (285 atoms): 141 s on 16 vCPUs (AMD EPYC).", "r²SCAN relaxation in our DFT code (285 atoms): 12 s on one H100.", "HSE06 relaxation in our DFT code (570 atoms): 31 s on one H200."]}